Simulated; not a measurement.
{"formula": "Ba5Sb3F", "space_group": "I4/mcm", "property": "lattice thermal conductivity", "of": {"temperature_K": 300}, "method": {"name": "the phonons' Boltzmann equation with three-phonon, four-phonon and isotope scattering, and wave-like tunnelling between branches, on forces from r²SCAN+rVV10", "program": "The DFT code, phono3py 4.13 and FourPhonon 1.3, with our own scripts for the force constants", "known_error": "In our test of r²SCAN near 300 K on 7 crystals with such strongly damped phonons, it was typically a factor of 1.4 from the measured value, and mostly too low."}, "notes": ["The crystal is taken as perfectly ordered, and any mixing of its elements on one kind of site, as in a solid solution, would usually lower the conductivity, and greatly if their masses differ widely.", "The conductivity is a mean over directions, for the perfect lattice as it is at 0 K, whether or not that survives to this temperature.", "The force constants were fitted to the forces in 66 randomly displaced supercells, with Born charges found by perturbation theory with r²SCAN.", "The strongest bonds set the cubic forces' share, which says little of a loosely held atom.", "The carriers' medians are weighted by the heat that each mode carries, and that of the free path needn't be the product of the other two. These medians follow whichever modes still carry the heat, so more scattering can raise them.", "Branches are counted from the lowest at each wavevector.", "The phonons' mesh has 490 wavevectors, and a listed mode's share of the heat is that of all its equivalent wavevectors together. The modes nearest Γ also stand for the longer waves that the mesh misses, so their shares, and those of the lowest frequencies, depend on the mesh. The four-phonon rates are sampled at random, so the lifetime and share of a mode that is scattered mostly that way can be far off.", "Tunnelling between branches is in the conductivity, and is left out of the shares of the heat and of the medians.", "An element's sites are numbered in the order in which the structure lists them.", "Wavevectors q are in the reciprocal axes of the conventional cell.", "The values leave out spin–orbit coupling.", "The remaining notes are on the crystal's structure and ground state.", "Without spin–orbit coupling, a narrow gap in r²SCAN+rVV10 of a compound of Sb, Te, Hg or Tl can be too wide as well as too narrow.", "With spin–orbit coupling a gap in r²SCAN+rVV10 is usually too narrow, so it needn't be nearer the real one than the gap without."], "caution": "Some of these results are doubtful; see the notes after them.", "structure": {"cell": {"a": 9.401, "c": 15.391}, "sites": [["Ba", "4c", 0, 0, 0], ["Ba", "16l", 0.1532, 0.6532, 0.1426], ["Sb", "4a", 0, 0, 0.25], ["Sb", "8h", 0.3488, 0.8488, 0], ["F", "4b", 0, 0.5, 0.25]], "relaxed_in": "r²SCAN+rVV10", "starting_structure": "a guess, made by putting other elements into another crystal's structure, and relaxing or resizing it with learned potentials"}, "values": {"conductivity_W_per_m_K": 0.49, "conductivity_by_axis_W_per_m_K": {"a": 0.51, "b": 0.51, "c": 0.45}, "isotopically_pure_conductivity_W_per_m_K": 0.49, "conductivity_in_100_nm_grains_W_per_m_K": 0.44, "conductivity_by_axis_within_one_100_nm_grain_W_per_m_K": {"a": 0.46, "b": 0.46, "c": 0.4}, "frequency_below_which_heat_is_carried_in_100_nm_grains_cm-1": {"50%": 36, "90%": 104}, "percent_of_heat_by_the_lowest_three_branches_in_100_nm_grains": 45, "lattice_thermal_diffusivity_mm2_per_s": 0.46, "isochoric_heat_capacity_MJ_per_m3_K": 1.07, "heat_carriers": {"median_free_path_nm": 5.8, "median_speed_km_per_s": 1.4, "median_lifetime_ps": 4.0, "percent_of_heat_capacity_that_carries_half_the_heat": 1.3}, "frequency_below_which_heat_is_carried_cm-1": {"50%": 31, "90%": 99}, "percent_of_heat_by_frequency_cm-1": {"0 to 20": 30, "20 to 40": 30, "40 to 60": 11, "60 to 80": 11, "80 to 100": 9, "100 to 120": 4, "120 to 140": 2, "over 140": 3}, "percent_of_heat_by_branch": {"1": 12, "2": 21, "3": 18, "4": 8, "5": 1, "6": 1, "7 to 54": 39}, "modes_that_carry_the_most_heat": [{"branch": 2, "at": "q = (1/7, 0, 0)", "equivalent_wavevectors": 4, "frequency_cm-1": 11, "speed_km_per_s": 2.1, "lifetime_ps": 42, "percent_of_heat": 5.3}, {"branch": 2, "at": "q = (1/7, 0, 1/5)", "equivalent_wavevectors": 8, "frequency_cm-1": 14, "speed_km_per_s": 2.0, "lifetime_ps": 20, "percent_of_heat": 3.7}, {"branch": 3, "at": "q = (1/7, 0, 1/5)", "equivalent_wavevectors": 8, "frequency_cm-1": 21, "speed_km_per_s": 3.0, "lifetime_ps": 7.7, "percent_of_heat": 3.3}, {"branch": 3, "at": "q = (0, 0, 1/5)", "equivalent_wavevectors": 2, "frequency_cm-1": 13, "speed_km_per_s": 2.9, "lifetime_ps": 32, "percent_of_heat": 3.2}, {"branch": 1, "at": "q = (1/7, 0, 0)", "equivalent_wavevectors": 4, "frequency_cm-1": 10, "speed_km_per_s": 1.9, "lifetime_ps": 21, "percent_of_heat": 2.1}, {"branch": 3, "at": "q = (1/7, 0, 0)", "equivalent_wavevectors": 4, "frequency_cm-1": 16, "speed_km_per_s": 3.2, "lifetime_ps": 7.0, "percent_of_heat": 2.1}, {"branch": 4, "at": "q = (1/7, 1/7, 1/5)", "equivalent_wavevectors": 8, "frequency_cm-1": 27, "speed_km_per_s": 2.9, "lifetime_ps": 5.4, "percent_of_heat": 2.0}, {"branch": 2, "at": "q = (1/7, 1/7, 0)", "equivalent_wavevectors": 4, "frequency_cm-1": 14, "speed_km_per_s": 1.9, "lifetime_ps": 23, "percent_of_heat": 1.9}], "heat_capacity_weighted_anharmonic_linewidth_percent_of_frequency": 4.7, "cubic_forces_at_classical_thermal_displacements_percent_of_harmonic": 20, "four_phonon_percent_of_heat_carrying_phonons_scattering": 19, "tunnelling_percent_of_conductivity": 31}, "ground_state": {"method": "r²SCAN+rVV10", "program": "dft", "energy_above_hull_meV_per_atom": 0, "magnetic_order": "none"}, "notes_on_the_results": {"notes": ["The conductivity would be 25% higher without four-phonon scattering, and unchanged in the relaxation-time approximation.", "Our own correction for the longest sound waves, which phono3py's mesh samples poorly, gives 8% of the conductivity.", "The grains' walls are taken to scatter every phonon. The conductivity in grains includes 0.15 W/(m K) of tunnelling, which was calculated again with the walls' scattering added to the modes' widths. The values by axis within one grain include tunnelling.", "Tunnelling isn't calculated again for the mean values without four-phonon scattering and with one isotope of each element, but is held at 0.15 W/(m K).", "By the fitted force constants, the lowest optical mode at Γ is 29 cm⁻¹, with 100% of its kinetic energy on Ba (68% on Ba1 and 32% on Ba2); and the lowest mode of the waves that double the cell, at the zone-boundary point q = (0, 0, 1), is 4 cm⁻¹, with 97% of its kinetic energy on Ba (49% on Ba1 and 48% on Ba2). Under 40 cm⁻¹ the fit can be off by tens of cm⁻¹, and can hide a weak instability. A mode can be low because its atoms are heavy, so these shares needn't show which atom is held most loosely.", "At 300 K its phonons are strongly damped. Heat then also shifts their frequencies, which is left out, and can change the value by a third or more.", "In its harmonic spectrum, by frozen waves, a mode at Γ or on the zone's boundary is too soft, beside the calculation's noise, to be sure of its frequency or that it's real."]}, "run_times": {"this_property": ["Drawing of randomly displaced supercells: 2 s on 4 vCPUs (AMD EPYC).", "r²SCAN+rVV10 single point, 70 runs: from 12 s (72 atoms, 2 k-points) to 2.1 min (90 atoms, 12 k-points) on 16 vCPUs, summing to 31 min.", "r²SCAN DFPT permittivity and Born charges with their ground state (18 atoms, 32 k-points, further k-points of its own for the field's response): 95 s on 16 vCPUs (AMD EPYC).", "phono3py and FourPhonon, phonon Boltzmann transport with three-phonon scattering and randomly sampled four-phonon processes, after a fit of force constants to given forces (18 atoms, 490 three-phonon q-points): 3.2 min on 16 vCPUs (AMD EPYC).", "Together these used 9.5 vCPU-hours."]}}